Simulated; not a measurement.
{"step": "HCOOH* → COOH* + H*", "covered_by": "PhEt*, 3 in the cell, or 1.7 a nm²", "abbreviations": {"PhEt": "ethylbenzene, C8H10"}, "face": "Mo(110)", "about": "Part of a network of reactions for the thermal atomic layer deposition of Mo on itself. The slab was cut from the crystal at rev-vdW-DF2's lattice (a = 3.149 Å), and is 6.7 Å thick, with its lowest 50% of atoms held. In rev-vdW-DF2's tests of this slab with Cl, CO and an adatom, a finer k-mesh than the energies' moved an energy of adsorption by up to 0.03 eV (1.5%), a wider cell (where the site was the same) by 0.02 eV (0.8%), and more held layers by 0.02 eV (0.9%), where the percentages are of those energies' mean size. ", "method": "Plane-wave PAW DFT in our DFT code. rev-vdW-DF2 made the structures and vibrations, from starts that learned potentials proposed, and r²SCAN+rVV10, optB88-vdW and RPBE are single points on those structures. optB88-vdW is close kin to rev-vdW-DF2, so their agreement shows little. RPBE has no dispersion, so it binds large fragments too weakly, to the slab and to each other. A star marks what is adsorbed. Energies are electronic, with no zero-point energy unless they say so. PET-MAD ran with D3 dispersion. The slab is Mo100, with its lowest 50 atoms held, in a cell of 1.75 nm² by 25 Å, with a dipole correction. Its k-mesh is 2×2 shifted for structures and 3×3 for energies, which are extrapolated from a Gaussian smearing of 0.2 eV. Each energy had a search for lower electronic states. rev-vdW-DF2's also tested for a magnet, and the other methods have spin only where it found one. In a bond or a structure the slab's atoms are marked (s) and the layer's (l), and z is from the slab's highest atom under the layer alone. Atoms count as bonded within 1.22 times the sum of their covalent radii plus 0.1 Å, and hollows of different stacking aren't told apart. Wavenumbers are with the slab held still, so by the reduced mass the stretch of a bond to one of its atoms is too low, by up to about half where that atom is much the lighter. The layer is held still too, so the stretch of a heavy atom's bond to one of its light atoms can be several times too low. The layer's copies are spectators, and whatever the equation names is added to them. Every structure has that same count, which stay whole on the slab but are arranged anew, and its energy is taken against the layer alone, as its own search arranged it, which needn't be the lowest way. What is added can squeeze the spectators into the rest of a small cell, which can cost more than on a wide face at this coverage. Only a metal atom that is added, bare or in a complex, may bond to spectators, and not if one of its ligands is their like. Any other bond to one counts as another species, and so as another step. Whether such a layer would form, or last at a process's temperature, isn't tested here. Each reactant and product is at its lowest found, in a cell of its own with the whole layer.", "the_layer_alone_in_rev-vdW-DF2": {"copies_by_their_bonds": {"C to 1 Mo (×3); C to 2 Mo (×2); C to 3 Mo": 3}}, "search": "The learned potential PET-MAD began 18 scans and 40 guesses with the bonds half made, tried tops in 80 further arrangements of the spectators, and refined the lowest. DFT tried 3 of its lowest paths, and a lower one may exist. Moves between sites, of the spectators too, are taken to be faster than the step.", "known_errors": ["Against 15 barriers of small molecules on Ru, Rh, Ir and NiAl, derived from measurements (three are those of functionals that match molecular beams, one of them RPBE), the mean absolute error was 0.41 eV (46% of the mean size) in rev-vdW-DF2, 0.50 (55%) in r²SCAN+rVV10, 0.35 (39%) in optB88-vdW and 0.16 (18%) in RPBE. On average rev-vdW-DF2 put the 7 from the gas 0.56 eV (77%) too low, the 5 splittings on the surface 0.29 eV (31%) too low and the 3 recombinations 0.28 eV (22%) too high. In rev-vdW-DF2, 29 differences between them of over 0.2 eV (0.87 on average) were 58% off, and 86% had the right sign. So rev-vdW-DF2 missed our pass mark (0.2 eV and 25%, with differences under 50% off and 85% right in sign). RPBE met it. Trends between faces are barely tested. No measured case had a halogen, a precursor or a large ligand, or was on Mo or a silicide.", "That check is of clean faces. Among spectators only two values were checked, water's binding among O on Ru and CO's barrier to burning among O on Rh (with 0.44 of a layer, against the measured 0.5), and the mean absolute error was 0.18 eV (20% of the mean size) in rev-vdW-DF2, 0.33 (37%) in r²SCAN+rVV10, 0.18 (21%) in optB88-vdW and 0.27 (30%) in RPBE. These are too few for a pass.", "A lower arrangement may exist. A fragment that is no step's reactant has seldom had such a start.", "Of 161 random states and tops on covered faces, a search twice as long from another seed found one lower by over 0.1 eV for 29 (18%), by 1.12 eV at most, and only a higher one for 25. It found one for 1 of the 2 that had none.", "In 14 random cases with no spin in the narrower cells, VASP's r²SCAN+rVV10 gave the saddles' heights over their two ends within 0.008 eV of this program's on average (1.0% of their mean size), and 0.04 eV at worst."], "outcome": "The top is a saddle that was converged on DFT's forces, with a negative curvature along its mode. DFT relaxations from its two sides gave the structures before and after it. Those could stop at 0.05 eV/Å, so either may be a shelf and no true minimum.", "top_above_the_reactants_eV": {"covered": {"rev-vdW-DF2": 0.44, "r²SCAN+rVV10": 0.42, "optB88-vdW": 0.54, "RPBE": 0.19, "range": "0.35 eV, 88% of their mean size (0.12 eV without RPBE)"}, "clean": {"rev-vdW-DF2": 0.42, "r²SCAN+rVV10": 0.41, "optB88-vdW": 0.49, "RPBE": 0.29}}, "top_above_the_free_molecule_eV": {"covered": {"rev-vdW-DF2": -1.27, "r²SCAN+rVV10": -1.53, "optB88-vdW": -1.23, "RPBE": -0.24, "range": "1.29 eV, 121% of their mean size (0.30 eV without RPBE)", "signs": "agree"}, "clean": {"rev-vdW-DF2": -1.27, "r²SCAN+rVV10": -1.53, "optB88-vdW": -1.23, "RPBE": -0.38}}, "top_above_the_products_eV": {"covered": {"rev-vdW-DF2": 0.98, "r²SCAN+rVV10": 1.01, "optB88-vdW": 1.03, "RPBE": 0.86, "range": "0.17 eV, 18% of their mean size (0.05 eV without RPBE)"}, "clean": {"rev-vdW-DF2": 0.84, "r²SCAN+rVV10": 0.94, "optB88-vdW": 0.83, "RPBE": 0.79}}, "reaction_energy_eV": {"covered": {"rev-vdW-DF2": -0.55, "r²SCAN+rVV10": -0.59, "optB88-vdW": -0.49, "RPBE": -0.67, "range": "0.18 eV, 31% of their mean size (0.10 eV without RPBE)", "signs": "agree"}, "clean": {"rev-vdW-DF2": -0.42, "r²SCAN+rVV10": -0.53, "optB88-vdW": -0.34, "RPBE": -0.51}}, "rise_of_the_top_from_the_clean_face_eV": {"rev-vdW-DF2": 0.0, "r²SCAN+rVV10": -0.01, "optB88-vdW": 0.0, "RPBE": 0.14, "range": "0.15 eV, of values near zero (0.01 eV without RPBE)", "signs": "too near zero to tell"}, "rates": {"about": "By transition-state theory, at kT/h over the highest in free energy of the top and the two sides, with no tunnelling, diffusion or count of equivalent paths. Where two fragments meet, a constant is per site, and is to be multiplied by both coverages. The adsorbate's atoms vibrate harmonically on a rigid slab, with imaginary modes and those under 50 cm⁻¹ raised to that, which understates the entropy of what is loosely bound. They leave out the layer's own vibrations and the entropy of its arrangements.", "°C": [200, 300, 400], "forward": {"rev-vdW-DF2_zero_point_change_to_the_top_eV": -0.12, "rev-vdW-DF2_prefactor_over_the_top_at_300_°C_per_s": "1.5e+13", "log10_rate_constant_per_s": {"rev-vdW-DF2": [9.8, 10.4, 10.9], "r²SCAN+rVV10": [10.0, 10.6, 11.0], "optB88-vdW": [8.7, 9.5, 10.1], "RPBE": [12.4, 12.6, 12.8], "range": [3.7, 3.1, 2.7], "range_without_RPBE": [1.3, 1.1, 0.9]}}, "backward": {"rev-vdW-DF2_zero_point_change_to_the_top_eV": 0.0, "rev-vdW-DF2_prefactor_over_the_top_at_300_°C_per_s": "6.2e+12", "log10_rate_constant_per_s": {"rev-vdW-DF2": [2.3, 4.1, 5.4], "r²SCAN+rVV10": [2.0, 3.9, 5.3], "optB88-vdW": [1.8, 3.7, 5.1], "RPBE": [3.6, 5.3, 6.4], "range": [1.8, 1.6, 1.3], "range_without_RPBE": [0.5, 0.4, 0.3]}}, "from_the_gas": {"about": "Of an ideal gas that is trapped at every collision, and then either leaves or takes this step, on 15 sites a nm². It assumes a free way to where the path begins, which may be a ready hole in the layer, so the real chance may be orders of magnitude lower.", "collisions_per_site_and_s_at_10_Pa": [12000.0, 11000.0, 10000.0], "log10_chance_per_collision_if_the_way_in_is_free": {"rev-vdW-DF2": [0.0, 0.0, 0.0], "r²SCAN+rVV10": [0.0, 0.0, 0.0], "optB88-vdW": [0.0, 0.0, 0.0], "RPBE": [-1.1, -1.6, -2.0], "range": [1.1, 1.6, 2.0], "range_without_RPBE": [0.0, 0.0, 0.0]}}}, "in_rev-vdW-DF2": {"apart": {"HCOOH*": "O to 2 Mo; C to 1 Mo; O to 1 Mo", "H*": "H to 3 Mo", "COOH*": "O to 2 Mo; C to 2 Mo"}, "along_the_path": {"before": {"eV_against_the_top_on_the_structures_mesh": -0.04, "parting_C2–H3_Å": 1.23, "bonded": "O to 2 Mo; C to 2 Mo; H to 1 Mo"}, "top": {"eV_against_the_top_on_the_structures_mesh": 0.0, "parting_C2–H3_Å": 1.43, "bonded": "O to 2 Mo; C to 2 Mo; H to 1 Mo"}, "after": {"eV_against_the_top_on_the_structures_mesh": -0.6, "parting_C2–H3_Å": 2.39, "bonded": "O to 2 Mo; C to 3 Mo; H to 3 Mo"}}, "at_the_top": {"bonds_to_the_slab_Å": {"O1–Mo(s)": [2.24, 2.26], "C2–Mo(s)": [2.13, 2.56], "H3–Mo(s)": [1.79]}, "own_bonds_Å": {"O1–C2": 1.34, "C2–O4": 1.38, "O4–H5": 0.98}, "bader_charge_e": -0.98, "bader_charges_e": {"O1": -1.13, "C2": 0.8, "H3": -0.12, "O4": -1.08, "H5": 0.55}, "work_function_eV": {"the_layer_alone": 3.58, "with_it": 3.66}, "wavenumbers_cm-1": "549i 112 151 214 247 346 506 535 646 801 1012 1100 1276 1780 3488", "to_the_nearest_spectators_Å": ["H3–H(l) 1.95", "O4–H(l) 2.56", "O1–H(l) 2.92"], "structure_Å": "O1 0.00 0.00 1.65; C2 -0.26 1.32 1.61; H3 1.03 1.91 1.46; O4 -0.79 1.75 2.80; H5 -1.00 2.71 2.66; Mo(s) -1.40 -0.19 -0.12; Mo(s) 1.32 -0.30 -0.13; Mo(s) 0.34 2.41 -0.12; H(l) 2.44 2.34 2.73; H(l) -3.32 1.36 2.86; H(l) 1.92 -1.99 2.58"}}, "notes": ["Some of the clean face's values are from a cell of another width."], "doubts": ["The barrier to getting through the layer from the gas has no estimate here, and may be what limits this step."], "run_times": ["a search for a fragment's layers with the learned potential PET-MAD (226 atoms): 3,383 s on 16 vCPUs (AMD EPYC).", "anneals by molecular dynamics, and relaxations with a learned potential, and not DFT (154 atoms): 136 s on one shared H100.", "relaxations with a learned potential, and not DFT (154 atoms): 2 s on one shared H100.", "rev-vdW-DF2 relaxation of a slab in our DFT code, 5 runs (154 atoms): 256 to 524 s each on 16 vCPUs (AMD EPYC).", "a run of our DFT code that needed more memory, 2 runs (154 to 159 atoms): 186 to 1,096 s each on 16 vCPUs (AMD EPYC, Intel Xeon).", "rev-vdW-DF2 single point on a slab in our DFT code, with a search for lower electronic states, 2 runs (154 to 159 atoms): 259 to 265 s each on 32 vCPUs (AMD EPYC).", "a search for a fragment's poses with the learned potential PET-MAD (105 atoms): 440 s on 16 vCPUs (AMD EPYC).", "a search for a step's saddles with the learned potential PET-MAD, 2 runs (105 to 159 atoms): 1,459 to 2,939 s each on 16 vCPUs (AMD EPYC).", "a search for a fragment's poses among spectators with the learned potential PET-MAD (159 atoms): 808 s on 16 vCPUs (AMD EPYC).", "rev-vdW-DF2 search for a saddle and its ends in our DFT code, with the learned potential PET-MAD choosing the steps (159 atoms): 7,947 s on 16 vCPUs (Intel Xeon).", "rev-vdW-DF2 single point on a slab in our DFT code, with a search for lower electronic states, 2 runs (154 atoms): 61 to 548 s each on 16 vCPUs (AMD EPYC).", "r²SCAN+rVV10 single point on a slab in our DFT code, with a search for lower electronic states, 2 runs (154 to 159 atoms): 332 to 1,075 s each on 16 vCPUs (AMD EPYC, Intel Xeon).", "optB88-vdW single point on a slab in our DFT code, with a search for lower electronic states, 2 runs (154 to 159 atoms): 117 to 163 s each on 16 vCPUs (AMD EPYC).", "RPBE single point on a slab in our DFT code, with a search for lower electronic states, 2 runs (154 to 159 atoms): 88 to 488 s each on 16 vCPUs (AMD EPYC, Intel Xeon).", "rev-vdW-DF2 force constants of an adsorbate by finite differences in our DFT code (159 atoms): 3,070 s on 16 vCPUs (AMD EPYC)."]}